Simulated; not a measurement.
{"formula": "LiMnPO4", "space_group": "Pnma", "property": "the electronic and static permittivities, Born charges and optical vibrations at Γ", "method": {"name": "the dielectric response, starting from the crystal as relaxed in RPBE", "program": "our DFT code", "run_in": "RPBE", "as_run": ["Our DFT code calculated the response to a field and the vibrations at Γ by perturbation theory in RPBE, for the relaxed crystal, in its magnetic order."], "by_quantity": ["birefringence: RPBE, of the electrons alone, at long wavelengths; in size", "refractive index: RPBE, of the electrons alone, at long wavelengths"], "in_general": "Perturbation theory gives the electronic permittivity and, except in most magnets, the Born charges. Where it can't take the ground state's functional, another stands in. Harmonic vibrations give the ions' part. Against measurements, r²SCAN's electronic permittivity was typically 5% off (HSE06's 2%), at worst 31% high or 66% low, and the top frequency 3%. Across 120 crystals, r²SCAN's static permittivity was typically 4% off below 20, and 21% above. Our DFT code gives the electrons' response and force constants. A repeat uses VASP. Our own scripts take slopes where runs give only forces or Berry phases, impose symmetry and sum rules, find the modes, and apply Gonze and Lee's formulas."}, "notes": ["Our DFT code calculated the response to a field and the vibrations at Γ by perturbation theory in RPBE, for the relaxed crystal, in its magnetic order."], "caution": "Some of these results are doubtful; see the notes after them.", "structure": {"cell": {"a": 10.69, "b": 6.237, "c": 4.848}, "sites": [["Li", "4a", 0, 0, 0], ["Mn", "4c", 0.217, 0.25, 0.4754], ["P", "4c", 0.4065, 0.25, 0.9109], ["O", "4c", 0.0426, 0.25, 0.7094], ["O", "4c", 0.4022, 0.25, 0.2294], ["O", "8d", 0.162, 0.55, 0.2788]], "relaxed_in": "RPBE", "starting_structure": "a measured one from the Crystallography Open Database"}, "values": {"electronic_permittivity": 3.16, "static_permittivity": null, "refractive_index": 1.777, "birefringence": 0.038, "lowest_optical_vibration_at_Γ_in_cm⁻¹": 47, "highest_vibration_at_Γ_without_the_longitudinal_shift_in_cm⁻¹": 1059, "highest_vibration_at_Γ_with_the_longitudinal_shift_in_cm⁻¹": 1095}, "notes_on_the_results": {"notes": ["Electronic permittivity ε∞, with the ions held: 3.19 along a, 3.21 along b and 3.07 along c, with a mean of 3.16. Well below the gap and above the vibrations, the mean gives a refractive index of 1.777, and the birefringence is 0.038.", "Born charges in e, as means over directions: Li +1.14 (principal values +0.84, +1.19 and +1.40), Mn +2.52 (principal values +2.20, +2.66 and +2.71), P +3.29, O1 −1.73 (principal values −2.60, −1.37 and −1.22), O2 −1.66 (principal values −2.49, −1.34 and −1.15), O3 −1.78 (principal values −2.51, −1.69 and −1.14).", "The static permittivity is too unsure to count as a result. It rests on a polar vibration so soft, at 53 cm⁻¹, that a small error in the forces would change it by more than a fifth. As calculated, the static permittivity would be 14.6 along a, 27.0 along b and 10.8 along c, with a mean of 17.5. The polar vibrations' mean frequency, weighted by what each adds and taken over inverse squares, is only roughly 76 cm⁻¹.", "Optical vibrations at Γ, without the longitudinal shift, run from 47 to 1059 cm⁻¹, and number 81. The lowest one's kinetic energy is 79% Li and 17% O, and the highest one's 55% O and 43% P. With the field that a long polar wave brings, the highest frequency in any direction is 1095 cm⁻¹."], "on_the_method": {"caveats": ["The static permittivity is too unsure to count as a result. It rests on a polar vibration so soft, at 53 cm⁻¹, that a small error in the forces would change it by more than a fifth."]}}, "run_times": {"this_calculation": ["Our DFT code, RPBE DFPT Γ-point phonons, permittivity and Born charges with their ground state (28 atoms, 48 k-points, 192-point k-mesh for the field's response in a reduced basis, spin-polarised): 8.4 min on 16 vCPUs (AMD EPYC)."]}}